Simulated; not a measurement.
{"formula": "Rb2LaCu3F12", "space_group": "R-3m", "property": "magnetic ground state among collinear orders", "method": {"name": "r²SCAN", "program": "dft", "known_error": "On oxides and halides that come out as metals without a U in our tests, it told rightly whether a magnet has a net moment or is an antiferromagnet in 25 of 44, and gave moments to 32 of 38 that have no magnetic order. Its competing phases and elements may have used any of our builds. Put on one zero, their energies agreed within 0.13 meV per atom in nine of ten, but about one magnetic run in fifty ended in another state."}, "notes": ["The moments are spins alone, and a site's is that within a sphere whose radius is about 0.4 of its atom's shortest bond.", "A label such as F1 counts that element's sites, in the structure's order.", "Without a U, r²SCAN can turn an insulating oxide or halide with moments into a metal.", "r²SCAN can give a metal moments that are too large, or that the real one lacks, and can choose the wrong order."], "caution": "Some of these results are doubtful; see the notes after them.", "structure": {"cell": {"a": 7.58, "c": 16.031}, "sites": [["Rb", "6c", 0, 0, 0.3935], ["La", "3a", 0, 0, 0], ["Cu", "9d", 0.5, 0, 0.5], ["F", "18h", 0.1216, 0.8784, 0.1446], ["F", "18h", 0.155, 0.845, 0.7165]], "relaxed_in": "r²SCAN", "starting_structure": "a calculated one from the Alexandria database"}, "values": {"magnetic_order": "ferromagnetic", "kind_of_order_is_decided_in_this_method": false, "net_moment_μB_per_formula_unit": 4.0, "magnetisation_T": 0.18, "site_moments_μB": {"Cu": 0.95, "F1": 0.1, "F2": 0.09}, "spin_polarisation_at_fermi_level_percent": -100, "whole_band_gap_of_the_insulating_spin_eV": 4.78, "list_of_orders": [{"order": "parallel spins", "energy_meV_per_magnetic_atom": 0}, {"order": "spins opposed in none of the Cu–Cu pairs at 3.79 Å and all at 5.77 Å", "energy_meV_per_magnetic_atom": 0.4}, {"order": "spins opposed in 1/3 of the Cu–Cu pairs at 3.79 Å and 1/6 at 5.77 Å", "energy_meV_per_magnetic_atom": 11.2}, {"order": "spins opposed in 1/3 of the Cu–Cu pairs at 3.79 Å and 1/3 at 5.77 Å", "energy_meV_per_magnetic_atom": 11.3}]}, "ground_state": {"method": "r²SCAN", "program": "dft", "energy_above_hull_meV_per_atom": 33}, "notes_on_the_results": {"notes": ["By their coarse meshes of k-points, the list's energies can be several meV off.", "The polarisation is averaged over about 0.1 eV, and is negative since it favours the minority spin.", "The magnetic order is undecided, since the lowest states are too close to rank with confidence. One of them has opposed spins and no net moment, and the values are for another. The pairs that F bridges at over 140° are Cu–F–Cu at 3.79 Å (144°).", "This is the lowest state found from nine collinear starts. The list's distances and energies, per Cu, are from rougher runs with fewer k-points, on the structure relaxed from parallel spins. With the full k-points, and relaxed only where that promised a gain, the best other state lies 0.4 meV per Cu higher. The list leaves out further states, from +42 up.", "It is a half-metal, with its gap in the majority spin."]}}